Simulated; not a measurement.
{"formula": "C8H4ClNO2Te", "space_group": "P2_1/c", "property": "relaxed structure and formation energy", "method": {"name": "r²SCAN+rVV10", "program": "dft", "known_error": "On molecular and organic crystals with hydrogen in our tests, none with a Hubbard U, it put 14 formation energies 0.1 eV per atom below their measured enthalpies, and made volumes 5% too small, on average. Its competing phases and elements may have used any of our builds. Put on one zero, their energies agreed within 0.13 meV per atom in nine of ten, but about one magnetic run in fifty ended in another state."}, "notes": ["The values with spin–orbit coupling rest on a further run, with no atom moved. All the others leave it out.", "The hull is built from a list of measured and predicted phases of these elements, in the same method. Most of those were relaxed by a learned potential and then loosely by DFT, which in a few left the potential's cell as it was.", "The formation energy leaves out zero-point energy, which matters with so much hydrogen.", "The cohesive energy is relative to free atoms, and not to free molecules.", "An organic compound can lie far above the hull and still keep, since its bonds change only over high barriers.", "The groups are judged by their atoms' distances, and leave out bonds to metals.", "A label such as C1 counts that element's sites, in the structure's order.", "Our list of phases has no other structure of this formula, so none was compared.", "Without spin–orbit coupling, a narrow gap in r²SCAN+rVV10 of a compound of Sb, Te, Hg or Tl can be too wide as well as too narrow."], "structure": {"cell": {"a": 9.817, "b": 8.81, "c": 9.929, "beta": 100.73}, "sites": [["C", "4e", 0.0795, 0.147, 0.1745], ["C", "4e", 0.0966, 0.2049, 0.6423], ["C", "4e", 0.1581, 0.0625, 0.0938], ["C", "4e", 0.1848, 0.5937, 0.5737], ["C", "4e", 0.2183, 0.1676, 0.0184], ["C", "4e", 0.2749, 0.6335, 0.4814], ["C", "4e", 0.3059, 0.1308, 0.9282], ["C", "4e", 0.3341, 0.5216, 0.4107], ["H", "4e", 0.0175, 0.1073, 0.246], ["H", "4e", 0.0578, 0.1007, 0.6771], ["H", "4e", 0.3517, 0.2177, 0.8735], ["H", "4e", 0.4029, 0.5534, 0.342], ["O", "4e", 0.1575, 0.6623, 0.1121], ["O", "4e", 0.1798, 0.1894, 0.5477], ["N", "4e", 0.1253, 0.6997, 0.6399], ["Te", "4e", 0.3019, 0.6366, 0.9744], ["Cl", "4e", 0.4733, 0.6624, 0.8153]], "relaxed_in": "r²SCAN+rVV10", "before_relaxation": {"source": "a measured one from the Crystallography Open Database", "space_group": "P2_1/c", "cell": {"a": 9.95, "b": 8.849, "c": 10.008, "beta": 99.73}, "sites": [["C", "4e", 0.0772, 0.1535, 0.1685], ["C", "4e", 0.093, 0.2001, 0.6333], ["C", "4e", 0.1582, 0.0671, 0.0906], ["C", "4e", 0.1871, 0.5886, 0.5749], ["C", "4e", 0.2175, 0.17, 0.0138], ["C", "4e", 0.2777, 0.6308, 0.4843], ["C", "4e", 0.3063, 0.1319, 0.9241], ["C", "4e", 0.3364, 0.5201, 0.4103], ["H", "4e", 0.0238, 0.1162, 0.2315], ["H", "4e", 0.0507, 0.117, 0.6698], ["H", "4e", 0.3446, 0.2074, 0.8745], ["H", "4e", 0.3967, 0.5496, 0.3509], ["O", "4e", 0.1633, 0.6673, 0.1188], ["O", "4e", 0.1775, 0.1863, 0.5385], ["N", "4e", 0.1286, 0.6932, 0.6443], ["Te", "4e", 0.3058, 0.6412, 0.9822], ["Cl", "4e", 0.4734, 0.6618, 0.8215]]}}, "values": {"formation_energy_eV_per_atom": -0.064, "energy_above_hull_meV_per_atom": 429, "cohesive_energy_eV_per_atom": 5.08, "band_gap_eV": 1.0, "gap_is_direct": true, "least_direct_gap_eV": 1.0, "density_g_per_cm3": 2.43, "volume_Å3_per_atom": 12.41, "magnetic_order": "none", "formation_energy_with_spin_orbit_eV_per_atom": -0.063, "band_gap_with_spin_orbit_eV": 1.0, "least_direct_gap_with_spin_orbit_eV": 1.0, "covalent_groups_of_non_metals_per_formula_unit": {"C8H4ClNO2Te": 1}, "dimensions_of_bonding": 0, "is_polar": false, "nearest_neighbours_Å": {"C–H": 1.08, "O–N": 1.3, "C–N": 1.34, "C–C": 1.36, "C–O": 1.36, "C–Te": 2.05, "Te–Cl": 2.52}, "neighbours": {"C1, C7 and C8": "1 H at 1.08 Å and 2 C at 1.36 to 1.42 Å (C–C–C 105 to 121°)", "C2": "1 H at 1.08 Å, 1 C at 1.36 Å and 1 O at 1.36 Å (C–C–O 112°)", "C3": "3 C (1 at 1.39 and 2 at 1.42 Å)", "C4": "1 N at 1.34 Å and 2 C at 1.42 and 1.43 Å", "C5": "1 O at 1.36 Å and 2 C at 1.39 Å", "C6": "2 C at 1.40 and 1.43 Å (121° apart) and 1 Te at 2.05 Å", "H1, H2, H3 and H4": "1 C at 1.08 Å", "O1": "1 N at 1.30 Å and 1 Te at 2.16 Å (N–O–Te 117°)", "O2": "2 C at 1.36 Å (106° apart)", "N": "1 O at 1.30 Å and 1 C at 1.34 Å (O–N–C 114°)", "Te": "1 C at 2.05 Å, 1 O at 2.16 Å (C–Te–O 77°) and 1 Cl at 2.52 Å", "Cl": "1 Te at 2.52 Å"}, "lowest_mixture_of_other_formulas": [{"formula": "C", "share_of_atoms": 0.412}, {"formula": "NH4Cl", "space_group": "P-43m", "share_of_atoms": 0.353, "formation_energy_eV_per_atom": -0.706, "structure_is_from": "the Materials Project"}, {"formula": "CO2", "space_group": "Pa-3", "share_of_atoms": 0.176, "formation_energy_eV_per_atom": -1.384, "structure_is_from": "the Materials Project"}, {"formula": "Te", "share_of_atoms": 0.059}], "energy_above_that_mixture_meV_per_atom": 429}, "measured": ["Measured at 90 K: a = 9.950 Å, b = 8.849 Å, c = 10.008 Å and β = 99.73° (Watkins et al., Acta Crystallographica C, 2013; COD 2018779). The relaxed volume is 2.9% smaller. In the measured cell, the relaxed fractional coordinates put every atom but H within 0.11 Å of its measured place, and every H within 0.19 Å. A measured place of H is often rough, above all where it was found with X-rays, which hardly see H and put it too near the atom that it is bonded to."], "notes_on_the_results": {"notes": ["DFT reaches this structure both by itself and after a learned potential has taken the relaxation's first steps. No distortion of lower symmetry was looked for, except any that an order of spins or orbitals brings, so the crystal may be unstable against one.", "The strongest bonds, judged by their lengths, form separate C₈H₄O₂NTeCl groups, and the shortest contact between those is H–H at 2.17 Å. Between atoms other than H it is O–O at 3.18 Å.", "The formation energy is relative to graphite, H₂ molecules, O₂ molecules, N₂ molecules, trigonal Te and Cl₂ molecules.", "No moments survive from a start with parallel spins.", "The band gap is direct, at Γ."]}, "run_times": {"relaxation_and_ground_state": ["The learned potential PET-MAD, first guess at the structure, which DFT may not use (68 atoms): 45 s on 4 vCPUs (AMD EPYC).", "r²SCAN+rVV10 single point, 3 runs (68 atoms): from 12 s (8 k-points) to 31 s (18 k-points, spin-polarised) on 16 vCPUs (Intel Xeon), summing to 70 s.", "r²SCAN+rVV10 relaxation, 5 runs (68 atoms): from 13 s (54 k-points, 2 steps) to 66 s (12 k-points, 14 steps) on 16 vCPUs, summing to 2.6 min.", "r²SCAN+rVV10 single point with band energies, 2 runs (68 atoms, 18 k-points): 33 s (bands at 21 k-points) and 52 s (bands at 59 k-points) on 16 vCPUs (Intel Xeon).", "r²SCAN+rVV10+SOC single point with band energies (68 atoms, 8 k-points, bands at 13 k-points): 53 s on 16 vCPUs (Intel Xeon).", "Together these used 1.7 vCPU-hours."]}}